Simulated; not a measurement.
{"material": "amorphous SiO₂/largely crystalline HfO₂ with an oxide layer of 50% Sn and 50% Te", "family": "dipole layers between amorphous silica and largely crystalline hafnia", "design": {"dopant": "Sn", "codopant": "Te", "share": 50}, "added_cations_1e14_per_cm2": {"Sn": 3.63, "Te": 3.63}, "method": "Learned potentials made this structure. NEP89 quenched the two films, and PET-MAD relaxed them, and then, with every mass set to 25 u, melted the middle of the stack at 5000 K, held it at 3200 K for 4.5 ps, cooled it to 1400 K in 9 ps and then to 100 K, and relaxed it. r²SCAN at 500 eV (PAW, Γ point, dipole correction) then relaxed it for up to 12 steps, towards 0.12 eV/Å. Atoms tagged 0 stayed where the potentials put them, and those tagged 2 moved as one body. The undoped stacks' and crystalline oxides' values were calculated beforehand in the DFT code, with the same PAW files. A threshold shift is the vacuum step of a blank, which is the same stack with a layer of HfO₂, less this stack's.", "check_against_measurements": "This method missed its check: for six elements, differences between mean shifts were 0.32 V off, where 0.25 was allowed and predicting no change gives 0.44. That supports a large change's direction, and not its size. The other quantities are unchecked. No measured shift was compared for Sn. No measured shift was compared for Te.", "limits": "There is no silicon channel, gate metal or fixed charge, and the layer was put at the interface by hand. The potentials have no explicit long-range electrostatics. PET-MAD's energies favour large dipoles more than r²SCAN's do, so it probably exaggerates differences between layers. The slab's free faces can set its gap. The melt's height is fixed by an assumed volume for each oxide, which the added thickness mostly repeats.", "note": "This is one small glass. Its step scatters from glass to glass by 0.6 to 1.2 V, depending on the layer, so only the mean of many is a prediction. A state's shares are as the DFT code divides it among the atoms, and another division would give other shares.", "zero_of_the_shifts": "The blank only adds HfO₂ to HfO₂, which should shift nothing, yet its vacuum step lies 0.26 ± 0.05 V from that of the stack with no layer, for an unknown cause. So the zero of these shifts is unsure by about that much, and those from the blank were mostly more negative than the measured ones.", "threshold_shift_of_all_cells_V": {"mean": -0.39, "standard_error": 0.078, "cells": 126, "mean_from_the_stack_with_no_layer": -0.134}, "r2SCAN": {"vacuum_step_hafnia_less_silica_eV": -2.294, "slab_gap_eV": 3.449, "highest_filled_state_shares": {"Si": 0.0, "O": 0.95, "Hf": 0.03, "Sn": 0.0, "Te": 0.01}, "lowest_empty_state_shares": {"Si": 0.0, "O": 0.48, "Hf": 0.1, "Sn": 0.09, "Te": 0.32}, "threshold_shift_V": 0.921, "largest_force_left_eV_per_angstrom": 0.066, "dopants": {"Sn": {"effective_coordination_number": 4.91, "oxygen_bond_angstrom": 2.02, "share_of_its_oxygens_on_Si": 0.47, "share_of_its_oxygens_on_Hf": 0.37}, "Te": {"effective_coordination_number": 3.0, "oxygen_bond_angstrom": 1.896, "share_of_its_oxygens_on_Si": 0.33, "share_of_its_oxygens_on_Hf": 0.5}}, "Si_O_Si_bridges": 42, "oxygens_on_one_Si": 12, "O_O_bonds": 0}, "structure_from_the_learned_potentials": {"cell_angstrom": [10.5, 10.5, 30.0], "elements": "Si Si Si O Si O Si O O O O Si Si Si Si O O Si O Si Si O O Si O Si O O Si O O Si O Si O Si Si O Si Si Si O O O O O O O O Si O O O O Si O O O O O O O O O O O O O O O O O O Hf Hf O O O O O O O O O Hf O O O O O O O O Hf O O O Hf O Hf O O Hf O Hf Hf Hf O O O Hf O O Hf Hf O O Hf O O Hf Hf O O O Hf Hf O O Hf Hf O Hf O O O O Hf Hf O O Hf O O O O Sn O O O O Te O Te O O O O Te Sn O O O O Sn O Sn Te", "tags": "101111000111011101011101101001101000010001110000010101001001000001010111211112112111222122212111221211221122222222112222112121111211212112121221111111111111111111111111", "positions_angstrom": [[4.375, 7.683, 14.882], [4.583, 10.281, 6.35], [4.573, 6.157, 10.629], [0.835, 0.454, 10.793], [2.796, 7.607, 12.38], [8.246, 4.045, 10.362], [7.96, 3.932, 8.736], [3.571, 0.845, 5.593], [2.392, 4.998, 7.855], [1.556, 6.561, 12.283], [5.759, 6.937, 9.857], [6.908, 6.702, 13.503], [2.43, 1.911, 6.11], [5.98, 2.155, 13.454], [4.748, 3.083, 10.745], [3.252, 0.589, 10.137], [4.439, 0.126, 7.953], [0.704, 5.459, 13.117], [9.932, 1.533, 7.609], [8.497, 5.293, 11.392], [9.853, 10.37, 10.931], [4.22, 6.909, 11.996], [4.771, 2.489, 9.131], [2.299, 0.049, 11.331], [5.108, 4.651, 10.668], [3.667, 1.329, 8.755], [3.179, 6.296, 9.864], [2.744, 3.464, 5.681], [8.448, 7.494, 6.907], [7.102, 8.172, 12.866], [6.62, 0.685, 13.692], [3.612, 7.319, 6.638], [3.721, 7.27, 16.283], [7.721, 10.218, 6.169], [0.664, 5.128, 5.989], [2.115, 6.365, 8.686], [6.062, 6.389, 8.376], [6.976, 6.536, 19.417], [2.249, 4.91, 6.23], [8.604, 1.15, 8.463], [9.87, 1.815, 6.005], [3.276, 3.022, 11.4], [9.959, 8.811, 10.511], [8.764, 6.56, 10.433], [9.361, 3.34, 5.668], [0.924, 1.578, 5.54], [7.606, 2.42, 8.278], [9.434, 7.773, 8.185], [8.337, 8.736, 5.867], [9.875, 7.436, 9.676], [4.711, 6.505, 7.516], [5.838, 2.444, 11.828], [7.852, 10.403, 7.782], [7.297, 1.482, 20.619], [9.651, 4.77, 6.411], [9.295, 4.494, 7.984], [0.723, 6.566, 9.473], [6.132, 10.405, 5.824], [3.072, 6.178, 5.581], [7.188, 5.599, 12.327], [4.128, 8.732, 6.051], [7.008, 7.414, 7.601], [8.808, 6.131, 6.077], [6.715, 4.896, 8.366], [2.352, 7.602, 7.647], [2.468, 0.701, 12.801], [8.712, 0.802, 5.426], [2.485, 8.934, 11.508], [2.51, 1.845, 7.737], [8.909, 0.758, 9.968], [8.057, 6.324, 14.631], [9.799, 5.118, 12.37], [8.62, 1.649, 24.501], [3.158, 6.795, 20.383], [8.514, 10.329, 20.362], [4.513, 6.94, 18.939], [9.72, 8.581, 14.104], [8.589, 3.4, 22.546], [1.974, 1.478, 20.246], [10.096, 10.23, 18.883], [0.935, 8.635, 24.574], [7.264, 2.06, 17.248], [9.606, 3.349, 18.915], [0.934, 8.222, 16.725], [4.744, 5.137, 23.031], [8.623, 8.641, 24.51], [8.587, 10.388, 22.554], [6.197, 8.323, 17.295], [5.864, 3.39, 22.734], [3.374, 1.642, 24.513], [8.592, 6.899, 22.545], [4.501, 1.753, 20.749], [0.619, 6.893, 22.745], [3.037, 3.432, 20.405], [7.881, 9.567, 15.582], [9.41, 5.129, 20.813], [3.375, 8.632, 24.501], [7.333, 6.89, 24.127], [3.992, 3.966, 18.737], [9.999, 5.145, 23.032], [2.075, 8.82, 20.043], [4.444, 8.563, 20.953], [7.328, 3.395, 24.127], [3.34, 6.871, 22.553], [8.543, 7.053, 20.511], [3.29, 10.434, 20.453], [10.0, 8.64, 23.044], [3.334, 10.394, 22.556], [3.335, 3.381, 22.547], [3.373, 5.128, 24.507], [10.0, 1.643, 23.039], [0.933, 1.643, 24.569], [0.93, 5.143, 24.565], [7.331, 10.392, 24.135], [5.844, 8.532, 19.303], [4.664, 10.252, 19.032], [0.612, 3.393, 22.748], [2.084, 10.388, 24.144], [6.184, 8.638, 24.558], [0.613, 10.39, 22.761], [8.351, 3.208, 20.485], [5.615, 5.183, 18.731], [6.178, 5.141, 24.556], [2.994, 4.638, 16.182], [8.62, 5.149, 24.498], [0.352, 5.078, 19.037], [5.925, 1.52, 18.952], [6.652, 3.626, 19.503], [1.965, 0.8, 17.58], [2.083, 6.884, 24.138], [3.053, 2.939, 17.096], [1.899, 6.629, 18.688], [4.743, 1.642, 23.037], [9.795, 8.669, 20.948], [6.181, 1.648, 24.56], [1.809, 5.066, 20.612], [7.278, 8.707, 20.72], [4.751, 8.636, 23.034], [0.37, 1.679, 18.901], [5.859, 10.392, 22.75], [4.658, 1.913, 17.445], [2.084, 3.389, 24.136], [5.865, 6.887, 22.736], [4.443, 5.149, 20.896], [6.308, 4.733, 16.889], [5.486, 6.626, 14.298], [8.021, 9.739, 13.566], [0.451, 6.205, 14.615], [10.204, 1.684, 16.781], [9.816, 6.975, 18.965], [1.636, 3.344, 18.608], [0.997, 0.643, 15.927], [2.097, 2.088, 15.284], [7.613, 3.544, 16.174], [4.526, 2.413, 14.128], [0.322, 5.345, 17.088], [3.07, 7.945, 13.934], [9.797, 1.606, 20.799], [9.526, 7.303, 15.45], [2.754, 2.596, 13.279], [5.108, 9.152, 14.953], [7.149, 10.324, 18.76], [9.284, 0.132, 12.411], [1.501, 4.107, 13.415], [0.638, 8.465, 18.72], [6.956, 3.182, 14.375], [2.011, 6.322, 16.582], [6.179, 9.935, 16.338]]}, "structure_after_r2SCAN": {"cell_angstrom": [10.5, 10.5, 30.0], "elements": "Si Si Si O Si O Si O O O O Si Si Si Si O O Si O Si Si O O Si O Si O O Si O O Si O Si O Si Si O Si Si Si O O O O O O O O Si O O O O Si O O O O O O O O O O O O O O O O O O Hf Hf O O O O O O O O O Hf O O O O O O O O Hf O O O Hf O Hf O O Hf O Hf Hf Hf O O O Hf O O Hf Hf O O Hf O O Hf Hf O O O Hf Hf O O Hf Hf O Hf O O O O Hf Hf O O Hf O O O O Sn O O O O Te O Te O O O O Te Sn O O O O Sn O Sn Te", "tags": "101111000111011101011101101001101000010001110000010101001001000001010111211112112111222122212111221211221122222222112222112121111211212112121221111111111111111111111111", "positions_angstrom": [[4.351, 7.54, 14.807], [4.583, 10.281, 6.35], [4.579, 6.132, 10.614], [0.834, 0.385, 10.724], [2.777, 7.539, 12.329], [8.255, 3.982, 10.352], [7.96, 3.932, 8.736], [3.571, 0.845, 5.593], [2.392, 4.998, 7.855], [1.551, 6.48, 12.211], [5.764, 6.926, 9.861], [6.914, 6.6, 13.46], [2.43, 1.911, 6.11], [5.989, 2.014, 13.392], [4.769, 3.056, 10.731], [3.256, 0.566, 10.124], [4.439, 0.126, 7.953], [0.725, 5.37, 13.05], [9.932, 1.533, 7.609], [8.507, 5.228, 11.369], [9.846, 10.342, 10.906], [4.22, 6.864, 11.989], [4.771, 2.489, 9.131], [2.291, -0.017, 11.28], [5.11, 4.626, 10.67], [3.667, 1.329, 8.755], [3.185, 6.292, 9.859], [2.744, 3.464, 5.681], [8.448, 7.494, 6.907], [7.097, 8.062, 12.803], [6.595, 0.525, 13.591], [3.612, 7.319, 6.638], [3.703, 7.086, 16.198], [7.721, 10.218, 6.169], [0.664, 5.128, 5.989], [2.115, 6.365, 8.686], [6.062, 6.389, 8.376], [7.004, 6.277, 19.243], [2.249, 4.91, 6.23], [8.604, 1.15, 8.463], [9.87, 1.815, 6.005], [3.296, 2.984, 11.386], [9.902, 8.769, 10.543], [8.765, 6.499, 10.415], [9.361, 3.34, 5.668], [0.924, 1.578, 5.54], [7.606, 2.42, 8.278], [9.434, 7.773, 8.185], [8.337, 8.736, 5.867], [9.861, 7.41, 9.673], [4.711, 6.505, 7.516], [5.853, 2.379, 11.79], [7.852, 10.403, 7.782], [7.34, 1.212, 20.457], [9.651, 4.77, 6.411], [9.295, 4.494, 7.984], [0.726, 6.569, 9.475], [6.132, 10.405, 5.824], [3.072, 6.178, 5.581], [7.194, 5.492, 12.3], [4.128, 8.732, 6.051], [7.008, 7.414, 7.601], [8.808, 6.131, 6.077], [6.715, 4.896, 8.366], [2.352, 7.602, 7.647], [2.43, 0.633, 12.754], [8.712, 0.802, 5.426], [2.482, 8.871, 11.463], [2.51, 1.845, 7.737], [8.901, 0.748, 9.969], [8.077, 6.241, 14.579], [9.805, 5.042, 12.343], [8.642, 1.368, 24.327], [3.197, 6.512, 20.21], [8.544, 10.058, 20.188], [4.55, 6.662, 18.779], [9.753, 8.471, 13.993], [8.612, 3.119, 22.373], [2.017, 1.197, 20.051], [10.134, 9.955, 18.73], [0.957, 8.354, 24.401], [7.31, 1.83, 17.115], [9.643, 3.066, 18.729], [0.969, 8.028, 16.627], [4.766, 4.857, 22.857], [8.645, 8.361, 24.337], [8.609, 10.108, 22.381], [6.198, 8.1, 17.124], [5.886, 3.11, 22.561], [3.396, 1.361, 24.339], [8.615, 6.619, 22.371], [4.535, 1.486, 20.593], [0.642, 6.613, 22.572], [3.08, 3.152, 20.231], [7.874, 9.38, 15.457], [9.445, 4.846, 20.641], [3.398, 8.352, 24.327], [7.356, 6.61, 23.953], [4.005, 3.756, 18.575], [10.022, 4.865, 22.858], [2.117, 8.561, 19.885], [4.482, 8.29, 20.78], [7.35, 3.114, 23.953], [3.363, 6.59, 22.379], [8.566, 6.766, 20.338], [3.333, 10.166, 20.279], [10.022, 8.36, 22.87], [3.356, 10.114, 22.382], [3.357, 3.101, 22.373], [3.396, 4.848, 24.333], [10.022, 1.362, 22.865], [0.955, 1.363, 24.395], [0.952, 4.862, 24.391], [7.353, 10.112, 23.961], [5.878, 8.253, 19.136], [4.714, 9.989, 18.872], [0.634, 3.112, 22.575], [2.107, 10.108, 23.97], [6.206, 8.358, 24.385], [0.635, 10.11, 22.587], [8.398, 2.935, 20.31], [5.662, 4.913, 18.56], [6.201, 4.861, 24.382], [3.045, 4.437, 16.022], [8.642, 4.869, 24.324], [0.396, 4.793, 18.876], [5.977, 1.262, 18.796], [6.684, 3.369, 19.365], [2.033, 0.554, 17.393], [2.105, 6.604, 23.964], [3.095, 2.731, 16.924], [1.917, 6.366, 18.545], [4.765, 1.362, 22.863], [9.843, 8.378, 20.763], [6.203, 1.367, 24.386], [1.842, 4.778, 20.453], [7.324, 8.432, 20.548], [4.774, 8.356, 22.86], [0.41, 1.401, 18.708], [5.881, 10.111, 22.576], [4.689, 1.701, 17.332], [2.106, 3.108, 23.962], [5.888, 6.606, 22.562], [4.481, 4.875, 20.739], [6.408, 4.475, 16.748], [5.49, 6.504, 14.248], [8.039, 9.626, 13.458], [0.491, 6.123, 14.553], [10.241, 1.326, 16.604], [9.834, 6.696, 18.796], [1.676, 3.073, 18.435], [1.091, 0.378, 15.745], [2.054, 1.936, 15.17], [7.722, 3.301, 16.064], [4.542, 2.281, 14.092], [0.362, 5.076, 16.937], [3.019, 7.832, 13.899], [9.835, 1.337, 20.622], [9.544, 7.223, 15.353], [2.776, 2.514, 13.233], [5.052, 9.023, 14.869], [7.199, 10.055, 18.6], [9.313, 0.119, 12.405], [1.518, 4.022, 13.362], [0.651, 8.192, 18.604], [7.006, 2.985, 14.309], [2.007, 6.102, 16.407], [6.184, 9.731, 16.22]]}, "run_times": ["melt and quench of 2 cells with the learned potential PET-MAD, 64 runs (168 atoms): 2,907 to 5,144 s each on 4 vCPUs (AMD EPYC).", "r²SCAN relaxation, 128 runs (168 atoms): 144 to 926 s each on 16 vCPUs (AMD EPYC, Intel Xeon).", "HSE06 single point, 4 runs (168 atoms): 432 to 620 s each on 16 vCPUs (AMD EPYC)."]}